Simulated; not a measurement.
{"formula": "NdAu2In4", "space_group": "Pnma", "property": "electric field gradients and quadrupole couplings", "method": {"name": "r²SCAN", "program": "our DFT code", "known_error": "These runs use's own PAW data, which differ from the ground state's."}, "notes": ["The gradients are for atoms at rest. Vzz is the tensor's principal value of largest size. A coupling is the size of eQVzz/h, for the isotope's tabulated quadrupole moment Q (Stone, IAEA, INDC(NDS)-0833, 2021). A site's number counts its element's sites in the structure's order.", "Spin–orbit coupling is left out, which can move the gradients at and beside Au and In. In our tests it moved some heavy elements' by next to nothing, and Bi's in Bi₂Se₃ by over half.", "In our tests on five metals of lanthanides with 4f in the core, each relaxed in both codes, our DFT code's and VASP's gradients at atoms other than the lanthanide and Pt differed by up to a quarter, and small ones and their asymmetries by more.", "Any hyperfine field from the 4f moments of Nd is left out.", "The remaining notes are on the crystal's structure and ground state.", "Nd is calculated as trivalent, with its 4f electrons held in the core, so their moment and levels are left out. Its PAW file is pslibrary's, regenerated with an added f projector that was set by agreement with VASP.", "The ground state's values with spin–orbit coupling are our DFT code's without it, plus the changes that VASP finds in r²SCAN, since our DFT code can't add it with our PAW files that hold 4f electrons in the core."], "caution": "Some of these results are doubtful; see the notes after them.", "values": {"sites": {"Nd": {"Vzz_1e21_V_per_m2": null}, "Au1": {"Vzz_1e21_V_per_m2": 4.94, "asymmetry": 0.41, "Vzz_axis": "at 63° to its shortest bond (to In)", "isotope": "197Au", "quadrupole_coupling_size_MHz": 65.3, "highest_NQR_line_MHz": 33.6}, "Au2": {"Vzz_1e21_V_per_m2": 5.0, "asymmetry": 0.57, "Vzz_axis": "at 46° to its shortest bond (to In)", "isotope": "197Au", "quadrupole_coupling_size_MHz": 66.1, "highest_NQR_line_MHz": 34.8}, "In1": {"Vzz_1e21_V_per_m2": -8.7, "asymmetry": 0.38, "isotope": "115In", "quadrupole_coupling_size_MHz": 162, "highest_NQR_line_MHz": 26.8}, "In2": {"Vzz_1e21_V_per_m2": 7.85, "asymmetry": 0.43, "isotope": "115In", "quadrupole_coupling_size_MHz": 146, "highest_NQR_line_MHz": 24.0}, "In3": {"Vzz_1e21_V_per_m2": -6.15, "asymmetry": 0.73, "isotope": "115In", "quadrupole_coupling_size_MHz": 115, "highest_NQR_line_MHz": 18.3}, "In4": {"Vzz_1e21_V_per_m2": 9.82, "asymmetry": 0.3, "isotope": "115In", "quadrupole_coupling_size_MHz": 183, "highest_NQR_line_MHz": 30.3}}}, "structure": {"cell": {"a": 18.516, "b": 4.628, "c": 7.534}, "sites": [["Nd", "4c", 0.143, 0.25, 0.03], ["Au", "4c", 0.2162, 0.25, 0.5379], ["Au", "4c", 0.4628, 0.25, 0.7468], ["In", "4c", 0.0651, 0.25, 0.4791], ["In", "4c", 0.3115, 0.25, 0.2405], ["In", "4c", 0.3152, 0.25, 0.8288], ["In", "4c", 0.4651, 0.25, 0.3663]], "relaxed_in": "r²SCAN", "starting_structure": "a measured one from the Crystallography Open Database"}, "ground_state": {"method": "r²SCAN", "program": "our DFT code", "energy_above_hull_meV_per_atom": 12, "magnetic_order_without_4f_moments": "none"}, "notes_on_the_results": {"notes": ["In 10²¹ V/m², Vzz comes out as +7.67 (asymmetry 0.46) at Nd. That isn't given as a value, since the 4f electrons are frozen as a round shell, which leaves out their own gradient.", "At Au2, a coarser mesh of k-points changes the gradient by 6%.", "By Löwdin's projections in our DFT code, Au1's d orbitals hold 9.59 electrons, and dxy + dx²−y² − (dxz + dyz)/2 − dz² is −0.01, with z along the axis of Vzz; Au2's d orbitals hold 9.59 electrons, and dxy + dx²−y² − (dxz + dyz)/2 − dz² is −0.01, with z along the axis of Vzz. These counts move charge from anions to cations, so they compare only between sites with like neighbours, and to about 0.03 electron. A positive imbalance makes Vzz more positive, but uneven p orbitals, which aren't counted, often outweigh it.", "The gradient at Au1 and Au2 is less sure than the known error says. Those of linear gold(I) were 11 to 38% too small, and those of square-planar gold(III) up to 1.9 mm/s off, most of all where the measured one is near zero.", "At In1, In2, In3 and In4, a coarser mesh of k-points may change the gradient by up to a quarter, or by 0.04 × 10²¹ V/m² where it is small."]}, "run_times": {"this_property": ["Our DFT code, r²SCAN single point with electric field gradients (28 atoms, 160 k-points): 2.1 min on 4 vCPUs (Intel Xeon).", "Our DFT code, r²SCAN single point with electric field gradients on a coarser k-mesh as a check (28 atoms, 100 k-points): 82 s on 4 vCPUs (Intel Xeon).", "Our DFT code, r²SCAN single point (28 atoms, 140 k-points): 47 s on 16 vCPUs (AMD EPYC).", "Together these used 27 vCPU-minutes."]}}